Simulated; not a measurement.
{"formula": "CdZn3Te4", "space_group": "P-43m", "property": "Seebeck coefficient against doping and temperature", "of": {"carriers": "holes"}, "method": {"name": "Boltzmann equation at a constant relaxation time, on r²SCAN's bands with spin–orbit coupling and without rVV10", "program": "The DFT code and BoltzTraP2 26.3.1"}, "notes": ["BoltzTraP2 interpolated the bands from 75 k-points that symmetry leaves distinct, and misses further points near the edges by about 1 meV.", "Each mass is that of one parabolic band with as many holes and the same conductivity or Seebeck coefficient.", "While one sign of carrier conducts, the coefficient depends on how the relaxation time changes with energy, and not on its length. The second set of values has scattering in proportion to the density of states, which in doped crystals missed measurements by more, nearly always falling short, and sometimes had the wrong sign.", "Doping only moves the Fermi level in the static crystal's bands, which is crude at 10²¹ per cm³. Phonon drag and polarons are left out, and whether the crystal can be so doped or so heated isn't calculated.", "The remaining notes are on the crystal's structure and ground state.", "The gap in r²SCAN+rVV10 is typically 20 to 30% too narrow, by our tests.", "With spin–orbit coupling a gap in r²SCAN+rVV10 is usually too narrow, so it needn't be nearer the real one than the gap without."], "caution": "Some of these results are doubtful; see the notes after them.", "structure": {"cell": {"a": 6.192}, "sites": [["Cd", "1a", 0, 0, 0], ["Zn", "3c", 0, 0.5, 0.5], ["Te", "4e", 0.2598, 0.2598, 0.2598]], "relaxed_in": "r²SCAN+rVV10", "starting_structure": "an ordered model of a disordered alloy, made by putting other elements into a structure from the Materials Project or the Crystallography Open Database and relaxing it with the learned potential PET-OMat"}, "values": {"net_doping_per_cm3": [1e+18, 1e+19, 1e+20, 1e+21], "seebeck_coefficient_microvolt_per_K": {"300 K": [465, 271, 105, 30], "600 K": [560, 363, 178, 61], "900 K": [618, 421, 231, 91]}, "seebeck_coefficient_with_scattering_by_density_of_states_microvolt_per_K": {"300 K": [412, 221, 69, 9], "600 K": [503, 307, 127, 21], "900 K": [553, 359, 171, 37]}, "conductivity_over_relaxation_time_1e18_per_ohm_m_s": {"300 K": [0.054, 0.54, 5.1, 41], "600 K": [0.051, 0.51, 4.9, 40], "900 K": [0.048, 0.48, 4.6, 39]}, "undoped_seebeck_coefficient_microvolt_per_K": {"900 K": -447}, "undoped_seebeck_coefficient_with_scattering_by_density_of_states_microvolt_per_K": {"900 K": -738}, "undoped_conductivity_over_relaxation_time_1e18_per_ohm_m_s": {"900 K": 0.0011}, "undoped_carriers_of_each_sign_per_cm3": {"900 K": 4600000000000000.0}, "fermi_level_below_the_valence_band_top_eV": {"300 K": [-0.07, -0.01, 0.09, 0.37], "600 K": [-0.21, -0.08, 0.06, 0.36], "900 K": [-0.36, -0.18, 0.02, 0.35]}, "conductivity_mass_in_electron_masses": {"300 K": [0.52, 0.53, 0.55, 0.69], "600 K": [0.56, 0.56, 0.58, 0.7], "900 K": [0.59, 0.59, 0.61, 0.72]}, "seebeck_mass_in_electron_masses": {"300 K": [0.8, 0.8, 0.83, 1.0], "600 K": [0.83, 0.84, 0.86, 1.0], "900 K": [0.88, 0.88, 0.9, 1.1]}, "highest_power_factor_over_relaxation_time_1e10_W_per_m_K2_s": {"300 K": 5.8, "600 K": 17, "900 K": 33}, "doping_at_that_power_factor_per_cm3": {"300 K": 7e+19, "600 K": 2e+20, "900 K": 1e+21}, "seebeck_coefficient_at_that_power_factor_microvolt_per_K": {"300 K": 130, "600 K": 126, "900 K": 91}, "with_a_coefficient_of_at_least_100_microvolt_per_K": {"highest_power_factor_over_relaxation_time_1e10_W_per_m_K2_s": {"900 K": 33}, "doping_at_that_power_factor_per_cm3": {"900 K": 8e+20}, "seebeck_coefficient_at_that_power_factor_microvolt_per_K": {"900 K": 101}}, "gap_of_these_bands_eV": 1.34}, "ground_state": {"method": "r²SCAN+rVV10", "program": "dft", "energy_above_hull_meV_per_atom": 11, "magnetic_order": "none"}, "notes_on_the_results": {"notes": ["The bands have a gap of 1.34 eV, against a gap of 1.60 eV without spin–orbit coupling.", "Within 0.3 eV of their top, the valence bands have maxima at Γ (one valley, shared by 2 bands).", "The undoped values hang on the gap, and the coefficient above all on the assumption that electrons and holes have the same relaxation time. At 900 K they hold only for a perfect crystal, since a real one's defects can outnumber so few carriers. At 300 and 600 K the gap is too wide for the sums to give them.", "The highest power factor is sought among the dopings of 10¹⁷ to 10²¹ per cm³ that give the coefficient the carriers' own sign, and leave the Fermi level within 0.5 eV of the gap. At 900 K it is still rising at one of those limits. At 900 K its coefficient is under 100 μV/K in size, so the carriers' own conduction of heat would leave a poor thermoelectric."], "on_the_method": {"known_error": "In our only tests with gaps over 1 eV in r²SCAN, on three oxides and TiCoSb, whose gaps reach 2.2 eV, it fell short of all 14 measured coefficients, typically by a third."}}, "run_times": {"this_property": ["r²SCAN single point, 2 runs (8 atoms): 6 s (54 k-points) and 10 s (256 k-points) on 4 vCPUs (AMD EPYC).", "r²SCAN single point with band energies, 2 runs (8 atoms, 54 k-points): 9 s (bands at 8 k-points) and 10 s (bands at 19 k-points) on 4 vCPUs (AMD EPYC).", "r²SCAN+SOC single point with band energies, 3 runs (8 atoms, 54 k-points): from 15 s (bands at 19 k-points) to 18 s (bands at 54 k-points) on 16 vCPUs (AMD EPYC), summing to 50 s.", "r²SCAN+SOC single point with band energies (8 atoms, 54 k-points, bands at 8 k-points): 19 s on 4 vCPUs (AMD EPYC).", "BoltzTraP2, band interpolation and Boltzmann transport (8 atoms, 18 bands, 75 irreducible k-points): 11 s on 4 vCPUs (AMD EPYC).", "BoltzTraP2, band interpolation and search for valleys (8 atoms, 18 bands, 75 irreducible k-points): 7 s on 4 vCPUs (AMD EPYC).", "Together these used 18 vCPU-minutes."]}}